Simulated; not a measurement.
{"formula": "C14H12S6", "space_group": "C2/c", "property": "electric field gradients and quadrupole couplings", "method": {"name": "r²SCAN+rVV10", "program": "dft", "known_error": "In our tests on 74 crystals, 83 quadrupole couplings of various elements lay typically 10% from the measured ones, and within 25% four times in five, though small ones can be far off."}, "notes": ["The gradients are for atoms at rest. Vzz is the tensor's principal value of largest size. A coupling is the size of eQVzz/h, for the isotope's tabulated quadrupole moment Q (Stone, IAEA, INDC(NDS)-0833, 2021). A site's number counts its element's sites in the structure's order.", "Our tests had no ²H. Where water or a CH₃, NH₃ or NH₄ group turns, a measured coupling is an average, and can be far smaller.", "The remaining notes are on the crystal's structure and ground state.", "In a crystal of molecules, the gap in r²SCAN+rVV10 was typically 35 to 45% narrower than by G₀W₀ in our tests."], "caution": "Some of these results are doubtful; see the notes after them.", "values": {"sites": {"C1": {"Vzz_1e21_V_per_m2": 2.59, "asymmetry": 0.22}, "C2": {"Vzz_1e21_V_per_m2": 1.23, "asymmetry": 0.22}, "C3": {"Vzz_1e21_V_per_m2": 1.67, "asymmetry": 0.98}, "C4": {"Vzz_1e21_V_per_m2": 1.61, "asymmetry": 0.92}, "C5": {"Vzz_1e21_V_per_m2": 1.8, "asymmetry": 0.79}, "C6": {"Vzz_1e21_V_per_m2": 1.16, "asymmetry": 0.12}, "C7": {"Vzz_1e21_V_per_m2": -1.63, "asymmetry": 0.76}, "H1": {"Vzz_1e21_V_per_m2": 2.8, "asymmetry": 0.05, "isotope": "2H", "quadrupole_coupling_size_MHz": 0.193, "highest_NQR_line_MHz": 0.147}, "H2": {"Vzz_1e21_V_per_m2": 2.75, "asymmetry": 0.03, "isotope": "2H", "quadrupole_coupling_size_MHz": 0.19, "highest_NQR_line_MHz": 0.144}, "H3": {"Vzz_1e21_V_per_m2": 2.75, "asymmetry": 0.03, "isotope": "2H", "quadrupole_coupling_size_MHz": 0.19, "highest_NQR_line_MHz": 0.144}, "H4": {"Vzz_1e21_V_per_m2": 2.79, "asymmetry": 0.05, "isotope": "2H", "quadrupole_coupling_size_MHz": 0.193, "highest_NQR_line_MHz": 0.147}, "H5": {"Vzz_1e21_V_per_m2": 2.74, "asymmetry": 0.03, "isotope": "2H", "quadrupole_coupling_size_MHz": 0.189, "highest_NQR_line_MHz": 0.144}, "H6": {"Vzz_1e21_V_per_m2": 2.75, "asymmetry": 0.04, "isotope": "2H", "quadrupole_coupling_size_MHz": 0.19, "highest_NQR_line_MHz": 0.145}, "S1": {"Vzz_1e21_V_per_m2": -22.5, "asymmetry": 0.82, "Vzz_axis": "at 88° to its shortest bond (to C)", "isotope": "33S", "quadrupole_coupling_size_MHz": 37.8, "highest_NQR_line_MHz": 20.9}, "S2": {"Vzz_1e21_V_per_m2": -22.5, "asymmetry": 0.81, "Vzz_axis": "at 88° to its shortest bond (to C)", "isotope": "33S", "quadrupole_coupling_size_MHz": 37.7, "highest_NQR_line_MHz": 20.8}, "S3": {"Vzz_1e21_V_per_m2": 17.2, "asymmetry": 0.66, "Vzz_axis": "at 43° to its shortest bond (to C)", "isotope": "33S", "quadrupole_coupling_size_MHz": 28.8, "highest_NQR_line_MHz": 15.4}}}, "structure": {"cell": {"a": 18.719, "b": 6.896, "c": 13.466, "beta": 119.53}, "sites": [["C", "8f", 0.028, 0.2373, 0.232], ["C", "8f", 0.0722, 0.2833, 0.9016], ["C", "8f", 0.0971, 0.2628, 0.1074], ["C", "8f", 0.1224, 0.2824, 0.0284], ["C", "8f", 0.162, 0.2673, 0.2229], ["C", "8f", 0.1804, 0.202, 0.6609], ["C", "8f", 0.238, 0.2912, 0.2341], ["H", "8f", 0.0074, 0.3022, 0.8759], ["H", "8f", 0.0784, 0.1474, 0.8645], ["H", "8f", 0.0901, 0.4018, 0.8645], ["H", "8f", 0.1348, 0.131, 0.6769], ["H", "8f", 0.1578, 0.3474, 0.628], ["H", "8f", 0.184, 0.1203, 0.5939], ["S", "8f", 0.0014, 0.2211, 0.4135], ["S", "8f", 0.1345, 0.2293, 0.3281], ["S", "8f", 0.2283, 0.3075, 0.1001]], "relaxed_in": "r²SCAN+rVV10", "starting_structure": "a measured one from the Crystallography Open Database"}, "ground_state": {"method": "r²SCAN+rVV10", "program": "dft", "energy_above_hull_meV_per_atom": 170, "magnetic_order": "none"}, "notes_on_the_results": {"notes": ["By Löwdin's projections, S1's p orbital along the axis of Vzz holds 1.77 electrons, and the two across it 1.14 each on average; S2's p orbital along the axis of Vzz holds 1.77 electrons, and the two across it 1.14 each on average; S3's p orbital along the axis of Vzz holds 0.95 electrons, and the two across it 1.51 each on average. These counts move charge from anions to cations, so they compare only between sites with like neighbours, and to about 0.03 electron. In our tests such counts followed large changes of a gradient, but not always those of about 10%.", "Where the asymmetry is near 1, Vzz's sign and axis say little.", "The remaining notes are on the crystal's structure and ground state.", "Its volume ends 6% smaller than in the measured structure from which it began. The calculation leaves out thermal and zero-point expansion."]}, "run_times": {"this_property": ["r²SCAN+rVV10 single point with electric field gradients (64 atoms, 60 k-points): 90 s on 16 vCPUs (Intel Xeon).", "r²SCAN+rVV10 single point (64 atoms, 60 k-points): 50 s on 16 vCPUs (Intel Xeon).", "Together these used 37 vCPU-minutes."]}}